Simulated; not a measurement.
{"fragment": "CF3CO", "formula": "C2OF3", "covered_by": "O*, 6 in the cell, or 6.0 a nm²", "face": "Rh(111)", "about": "Part of a network of reactions for the thermal atomic layer deposition of Rh on itself. The slab was cut from the crystal at rev-vdW-DF2's lattice (a = 3.811 Å), and is 6.6 Å thick, with its lowest 50% of atoms held. In rev-vdW-DF2's tests of this slab with Cl, CO and an adatom, a finer k-mesh than the energies' moved an energy of adsorption by up to 0.01 eV (0.6%), a wider cell (where the site was the same) by 0.04 eV (2.1%), and more held layers by 0.06 eV (3.0%), where the percentages are of those energies' mean size. The clean slab has no moment in rev-vdW-DF2, but r²SCAN+rVV10 has a magnetic state that is 3 meV an atom lower, which isn't used.", "method": "Plane-wave PAW DFT in our DFT code. rev-vdW-DF2 made the structures and vibrations, from starts that learned potentials proposed, and r²SCAN+rVV10, optB88-vdW and RPBE are single points on those structures. optB88-vdW is close kin to rev-vdW-DF2, so their agreement shows little. RPBE has no dispersion, so it binds large fragments too weakly, to the slab and to each other. A star marks what is adsorbed. Energies are electronic, with no zero-point energy unless they say so. PET-MAD ran with D3 dispersion. The slab is Rh64, with its lowest 32 atoms held, in a cell of 1.01 nm² by 25 Å, with a dipole correction. Its k-mesh is 2×2 shifted for structures and 3×3 shifted for energies, which are extrapolated from a Gaussian smearing of 0.2 eV. Each energy had a search for lower electronic states. rev-vdW-DF2's also tested for a magnet, and the other methods have spin only where it found one. In a bond or a structure the slab's atoms are marked (s) and the layer's (l), and z is from the slab's highest atom under the layer alone. Atoms count as bonded within 1.22 times the sum of their covalent radii plus 0.1 Å, and hollows of different stacking aren't told apart. Wavenumbers are with the slab held still, so by the reduced mass the stretch of a bond to one of its atoms is too low, by up to about half where that atom is much the lighter. The layer is held still too, so the stretch of a heavy atom's bond to one of its light atoms can be several times too low. The layer's copies are spectators, and whatever the equation names is added to them. Every structure has that same count, which stay whole on the slab but are arranged anew, and its energy is taken against the layer alone, as its own search arranged it, which needn't be the lowest way. What is added can squeeze the spectators into the rest of a small cell, which can cost more than on a wide face at this coverage. Only a metal atom that is added, bare or in a complex, may bond to spectators, and not if one of its ligands is their like. Any other bond to one counts as another species, and so as another step. Whether such a layer would form, or last at a process's temperature, isn't tested here.", "the_layer_alone_in_rev-vdW-DF2": {"copies_by_their_bonds": {"O to 3 Rh": 6}}, "known_errors": ["Against 9 binding energies of H, O and small molecules on Ru, Rh and Ir, derived from measurements, the mean absolute error was 0.33 eV (29% of the mean size) in rev-vdW-DF2, 0.49 (43%) in r²SCAN+rVV10, 0.33 (29%) in optB88-vdW and 0.29 (25%) in RPBE. In rev-vdW-DF2, all of them were too strong. RPBE's error is mostly that of NH₃ and two alkanes, which it binds too weakly or not at all. In rev-vdW-DF2, 7 differences between them of over 0.2 eV (0.61 on average) were 25% off, and 100% had the right sign. So rev-vdW-DF2 missed our pass mark (0.2 eV and 25%, with differences under 50% off and 85% right in sign). Trends between faces are barely tested. No measured case had a halogen, a precursor or a large ligand, or was on Mo or a compound.", "That check is of clean faces. Among spectators only two values were checked, water's binding among O on Ru and CO's barrier to burning among O on Rh (with 0.44 of a layer, against the measured 0.5), and the mean absolute error was 0.18 eV (20% of the mean size) in rev-vdW-DF2, 0.33 (37%) in r²SCAN+rVV10, 0.18 (21%) in optB88-vdW and 0.27 (30%) in RPBE. These are too few for a pass.", "A lower arrangement may exist. A fragment that is no step's reactant has seldom had such a start.", "Of 161 random states and tops on covered faces, a search twice as long from another seed found one lower by over 0.1 eV for 29 (18%), by 1.12 eV at most, and only a higher one for 25. It found one for 1 of the 2 that had none.", "In 14 random cases with no spin in the narrower cells, VASP's r²SCAN+rVV10 gave the saddles' heights over their two ends within 0.008 eV of this program's on average (1.0% of their mean size), and 0.04 eV at worst."], "search": "The learned potential PET-MAD relaxed 72 starts, and then 32 changes to the lowest. Some were set aside, as it bonded to a spectator (10 starts); it broke up (1 start). Another learned potential relaxed the lowest again. DFT relaxed 5 of the proposed structures.", "reaction": "H2O(g) + 2 CH4(g) + 3 HF(g) → CF3CO* + 6.5 H2(g)", "its_energy_eV": {"covered": {"rev-vdW-DF2": 3.96, "r²SCAN+rVV10": 4.04, "optB88-vdW": 3.81, "RPBE": 5.55, "range": "1.74 eV, 40% of their mean size (0.23 eV without RPBE)", "signs": "agree"}, "clean": {"rev-vdW-DF2": 3.63, "r²SCAN+rVV10": 3.69, "optB88-vdW": 3.49, "RPBE": 5.1}}, "rise_from_the_clean_face_eV": {"rev-vdW-DF2": 0.33, "r²SCAN+rVV10": 0.35, "optB88-vdW": 0.32, "RPBE": 0.44, "range": "0.12 eV, 33% of their mean size (0.03 eV without RPBE)", "signs": "agree"}, "in_rev-vdW-DF2": {"bonded": "O to 1 Rh; C to 2 Rh", "bonded_on_the_clean_face": "O to 1 Rh; C to 2 Rh", "bonds_to_the_slab_Å": {"O1–Rh(s)": [2.08], "C2–Rh(s)": [2.12, 2.12]}, "own_bonds_Å": {"O1–C2": 1.28, "C2–C3": 1.56, "C3–F4": 1.34, "C3–F5": 1.35, "C3–F6": 1.35}, "bader_charge_e": -0.38, "bader_charges_e": {"O1": -0.96, "C2": 0.63, "C3": 1.81, "F4": -0.61, "F5": -0.63, "F6": -0.61}, "work_function_eV": {"the_layer_alone": 6.18, "with_it": 6.39}, "wavenumbers_cm-1": "31 62 79 154 185 225 272 391 463 475 545 589 696 854 1095 1115 1149 1320", "to_the_nearest_spectators_Å": ["C2–O(l) 2.77", "C2–O(l) 2.83", "F5–O(l) 2.99"], "structure_Å": "O1 0.00 0.00 1.82; C2 -0.01 1.26 1.61; C3 -0.02 2.11 2.91; F4 -0.61 1.43 3.91; F5 -0.69 3.28 2.75; F6 1.24 2.40 3.28; Rh(s) -0.01 -0.59 -0.17; Rh(s) -1.31 1.77 0.01; Rh(s) 1.31 1.75 0.02; O(l) -2.72 0.87 1.15; O(l) 2.76 0.92 1.16; O(l) 1.32 4.78 1.13"}, "run_times": ["a search for a fragment's layers with the learned potential PET-MAD (84 atoms): 712 s on 16 vCPUs (AMD EPYC).", "anneals by molecular dynamics, and relaxations with a learned potential, and not DFT (70 atoms): 103 s on one shared H100.", "relaxations with a learned potential, and not DFT, 2 runs (70 to 76 atoms): 1 to 2 s each on one shared H100.", "rev-vdW-DF2 relaxation of a slab in our DFT code, 9 runs (70 to 76 atoms): 34 to 230 s each on 16 vCPUs (AMD EPYC, Intel Xeon).", "rev-vdW-DF2 single point on a slab in our DFT code, with a search for lower electronic states, 4 runs (70 to 76 atoms): 23 to 459 s each on 16 vCPUs (AMD EPYC).", "a search for a fragment's poses with the learned potential PET-MAD (70 atoms): 527 s on 16 vCPUs (AMD EPYC).", "a search for a fragment's poses among spectators with the learned potential PET-MAD (76 atoms): 437 s on 16 vCPUs (Intel Xeon).", "r²SCAN+rVV10 single point on a slab in our DFT code, with a search for lower electronic states, 2 runs (70 to 76 atoms): 111 to 159 s each on 16 vCPUs (AMD EPYC).", "optB88-vdW single point on a slab in our DFT code, with a search for lower electronic states, 2 runs (70 to 76 atoms): 43 to 55 s each on 16 vCPUs (AMD EPYC).", "RPBE single point on a slab in our DFT code, with a search for lower electronic states, 2 runs (70 to 76 atoms): 33 to 170 s each on 16 vCPUs (AMD EPYC, Intel Xeon).", "rev-vdW-DF2 force constants of an adsorbate by finite differences in our DFT code (76 atoms): 932 s on 16 vCPUs (Intel Xeon)."]}